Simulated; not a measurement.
{"formula": "ZnGa2Se4", "space_group": "I-4", "property": "Seebeck coefficient against doping and temperature", "of": {"carriers": "electrons"}, "method": {"name": "Boltzmann equation at a constant relaxation time, on HSE06's bands with spin–orbit coupling, as our own script fitted them to its levels and r²SCAN's", "program": "The DFT code and BoltzTraP2 26.3.1"}, "notes": ["BoltzTraP2 interpolated the bands from 269 k-points that symmetry leaves distinct, and misses further points near the edges by about 1 meV.", "Each mass is that of one parabolic band with as many electrons and the same conductivity or Seebeck coefficient.", "The values without an axis are for grains of all orientations side by side.", "While one sign of carrier conducts, the coefficient depends on how the relaxation time changes with energy, and not on its length. The second set of values has scattering in proportion to the density of states, which in doped crystals missed measurements by more, nearly always falling short, and sometimes had the wrong sign.", "Doping only moves the Fermi level in the static crystal's bands, which is crude at 10²¹ per cm³. Phonon drag and polarons are left out, and whether the crystal can be so doped or so heated isn't calculated.", "The remaining notes are on the crystal's structure and ground state.", "The gap in r²SCAN is typically 20 to 30% too narrow, by our tests."], "caution": "Some of these results are doubtful; see the notes after them.", "values": {"net_doping_per_cm3": [1e+18, 1e+19, 1e+20, 1e+21], "seebeck_coefficient_microvolt_per_K": {"300 K": [-268, -104, -28, null], "600 K": [-360, -176, -64, null], "900 K": [-420, -232, -105, null]}, "seebeck_coefficient_with_scattering_by_density_of_states_microvolt_per_K": {"300 K": [-218, -67, -3, null], "600 K": [-304, -125, -6, null], "900 K": [-355, -166, -19, null]}, "seebeck_coefficient_by_axis_microvolt_per_K": {"a": {"300 K": [-269, -104, -29, null], "600 K": [-360, -176, -65, null], "900 K": [-421, -232, -106, null]}, "c": {"300 K": [-268, -103, -28, null], "600 K": [-359, -175, -63, null], "900 K": [-419, -229, -101, null]}}, "conductivity_over_relaxation_time_1e18_per_ohm_m_s": {"300 K": [0.16, 1.5, 11, null], "600 K": [0.15, 1.4, 11, null], "900 K": [0.13, 1.3, 10, null]}, "conductivity_over_relaxation_time_by_axis_1e18_per_ohm_m_s": {"a": {"300 K": [0.17, 1.6, 12, null], "600 K": [0.16, 1.5, 12, null], "900 K": [0.14, 1.4, 11, null]}, "c": {"300 K": [0.13, 1.3, 9.1, null], "600 K": [0.12, 1.2, 8.9, null], "900 K": [0.11, 1.1, 8.5, null]}}, "fermi_level_above_the_conduction_band_bottom_eV": {"300 K": [-0.01, 0.09, 0.37, null], "600 K": [-0.08, 0.06, 0.36, null], "900 K": [-0.18, 0.02, 0.33, null]}, "conductivity_mass_in_electron_masses": {"300 K": [0.18, 0.19, 0.26, null], "600 K": [0.19, 0.2, 0.26, null], "900 K": [0.21, 0.22, 0.27, null]}, "seebeck_mass_in_electron_masses": {"300 K": [0.17, 0.17, 0.2, null], "600 K": [0.18, 0.18, 0.24, null], "900 K": [0.19, 0.19, 0.27, null]}, "highest_power_factor_over_relaxation_time_1e10_W_per_m_K2_s": {"300 K": 2.0, "600 K": 8.0, "900 K": 18}, "doping_at_that_power_factor_per_cm3": {"300 K": 2e+20, "600 K": 2e+20, "900 K": 3e+20}, "seebeck_coefficient_at_that_power_factor_microvolt_per_K": {"300 K": -33, "600 K": -64, "900 K": -93}, "with_a_coefficient_of_at_least_100_microvolt_per_K": {"highest_power_factor_over_relaxation_time_1e10_W_per_m_K2_s": {"300 K": 1.7, "600 K": 4.5, "900 K": 12}, "doping_at_that_power_factor_per_cm3": {"300 K": 6e+18, "600 K": 2e+19, "900 K": 1e+20}, "seebeck_coefficient_at_that_power_factor_microvolt_per_K": {"300 K": -134, "600 K": -132, "900 K": -100}}, "gap_of_these_bands_eV": 2.38}, "structure": {"cell": {"a": 5.569, "c": 10.929}, "sites": [["Zn", "2a", 0, 0, 0], ["Ga", "2b", 0, 0, 0.5], ["Ga", "2c", 0, 0.5, 0.25], ["Se", "8g", 0.2362, 0.257, 0.6322]], "relaxed_in": "r²SCAN", "starting_structure": "a calculated one from the Materials Project"}, "ground_state": {"method": "r²SCAN", "program": "dft", "energy_above_hull_meV_per_atom": 0, "magnetic_order": "none"}, "notes_on_the_results": {"notes": ["The bands are r²SCAN's, corrected by a fit to HSE06's own levels at 37 k-points. Near the edges the fit misses a point that is left out of it by about 1 meV, on average.", "The bands have a gap of 2.38 eV, against a gap of 1.91 eV in r²SCAN with spin–orbit coupling.", "Within 0.3 eV of their bottom, the conduction bands have minima at Γ (one valley).", "A null Seebeck coefficient at one doping is where the Fermi level would lie over 0.5 eV beyond the gap, which wasn't calculated.", "The highest power factor is sought among the dopings of 10¹⁷ to 10²¹ per cm³ that give the coefficient the carriers' own sign, and leave the Fermi level within 0.5 eV of the gap. At 300, 600 and 900 K it is still rising at one of those limits. At 300, 600 and 900 K its coefficient is under 100 μV/K in size, so the carriers' own conduction of heat would leave a poor thermoelectric."], "on_the_method": {"known_error": "In our only tests with gaps over 1 eV in r²SCAN, on three oxides and TiCoSb, whose gaps reach 2.2 eV, it fell short of all 14 measured coefficients, typically by a third."}}, "run_times": {"this_property": ["r²SCAN+SOC single point with band energies, 3 runs (7 atoms, 4×4×4 k-mesh): from 18 s (bands at 39 k-points) to 35 s (bands at 131 k-points) on 16 vCPUs (AMD EPYC), summing to 84 s.", "r²SCAN+SOC single point with band energies, 3 runs (7 atoms, 4×4×4 k-mesh): from 23 s (bands at 3 k-points) to 26 s (bands at 6 k-points) on 4 vCPUs (AMD EPYC), summing to 74 s.", "Gaussian-process model of a hybrid's correction to the bands, 3 runs: 2 s each on 4 vCPUs (AMD EPYC), summing to 6 s.", "HSE06+SOC single point with band energies, 2 runs (7 atoms, 3×3×3 k-mesh, light settings): 1.7 min (bands at 13 k-points) and 2.7 min (bands at 18 k-points) on 16 vCPUs (AMD EPYC).", "BoltzTraP2, band interpolation and Boltzmann transport (7 atoms, 10 bands, 269 irreducible k-points): 18 s on 4 vCPUs (AMD EPYC).", "BoltzTraP2, band interpolation and search for valleys (7 atoms, 10 bands, 269 irreducible k-points): 13 s on 4 vCPUs (AMD EPYC).", "Together these used 1.7 vCPU-hours."]}}